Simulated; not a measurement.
{"material": "amorphous Sb₁₂In₁₁Te₇₇", "family": "selector and phase-change alloys", "design": {"base": "Te", "second": "Sb", "second_percent": 12, "third": "In", "third_percent": 11, "fourth": null, "fourth_percent": 0}, "nominal_atomic_percent": {"In": 11.0, "Sb": 12.0, "Te": 77.0}, "method": "One cell of this glass. A learned potential (a NEP) made a melt of about 100 atoms at 1400 K. The DFT code then cooled it on r²SCAN+rVV10's own forces, from 1200 to 300 K at 14 K/ps under 0.3 GPa, at Γ, with large-core PAW datasets, a cutoff of 300 eV, a smearing of 0.15 eV, steps of 12 fs and a loose convergence of the electrons. It then relaxed the atoms and the volume at 0 K, with its usual datasets. One cell's values scatter about the glass's. The load was chosen to bring six trial glasses near their measured densities when a learned potential cooled them. So fast a quench leaves more disorder than a real glass has, and the composition may really crystallise or unmix. The DFT code calculated the cells in r²SCAN+rVV10 at Γ, without spin. A cell counts as relaxed if no force is over 0.15 eV/Å. A learned potential proposes how the ions follow a strain or a field, and directions in which it slides are pinned. That can leave one cell's modulus a fifth too high. The moduli are Voigt's averages, an upper bound. Neighbours are counted within 0.4 Å of the sum of their covalent radii but not across four-membered rings, and their means are over the atoms. The mean bond length averages each kind of bond's median. The formation energy is from the elements' crystals, in the same build and at the same cutoff but on their own k-meshes, with no correction. The electrons' responses are plain r²SCAN's. ε∞ and the Born charges are by perturbation theory, on a shifted 2×2×2 mesh. The spectrum is the DFT code's, of independent electrons on a 2×2×2 mesh, with the empty bands raised by HSE06's shift. Tauc's line is fitted where α is 100,000 to 400,000 per cm. The index is at 1550 nm, from that spectrum alone. The index leaves out the defects' absorption, below the Tauc gap or under 0.25 eV in r²SCAN. From that cut up to the foot of the range of Tauc's fit, or to 0.2 eV above the cut if that is higher, ε₂ is capped by a curve of Tauc's form, (1 − cut/E)², which is scaled to meet the spectrum there, so that ε₂ falls to zero with no step. That shape is a choice. The cut, and the share of ε₂ that the cap keeps, are the whole glass's. A nearly gapless cell's index can be a fifth from the others'. In plain r²SCAN this cell's gap is 0.63 eV at Γ, but 0.56 eV on the spectrum's mesh, so a gap at Γ overstates its band gap.", "check_against_measurements": "None of these values has been checked against measurements.", "atoms_in_the_cell": {"In": 11, "Sb": 13, "Te": 79}, "density_g_per_cm3": 5.64, "youngs_modulus_gpa": null, "mean_coordination": 2.602, "mean_bond_length_angstrom": 2.854, "formation_energy_ev_per_atom": -0.039, "static_dielectric_constant": 31.059, "refractive_index": 4.171, "tauc_gap_ev": 0.841, "bulk_modulus_gpa": null, "shear_modulus_gpa": null, "electronic_dielectric_constant": 15.666, "hse06_gap_between_levels_at_gamma_ev": 0.914, "failures": [], "structure_relaxed_by_dft": {"cubic_cell_side_angstrom": 15.613, "positions_angstrom": {"In": [[10.789, 12.886, 13.429], [8.24, 2.697, 15.419], [11.241, 3.444, 7.922], [11.295, 3.48, 3.677], [1.185, 14.058, 2.509], [10.954, 6.327, 11.051], [4.31, 14.567, 4.462], [1.245, 2.543, 0.362], [3.539, 11.47, 10.681], [7.695, 6.854, 8.339], [8.993, 6.108, 1.453]], "Sb": [[15.162, 13.598, 12.076], [1.892, 7.543, 14.926], [9.878, 14.676, 8.593], [4.26, 5.488, 7.575], [1.003, 8.09, 3.938], [4.911, 4.143, 0.4], [7.024, 8.491, 4.799], [1.331, 3.005, 6.91], [15.06, 4.919, 3.543], [1.993, 1.623, 12.23], [4.234, 10.481, 2.616], [12.465, 13.328, 1.445], [5.623, 12.174, 14.097]], "Te": [[6.799, 4.53, 13.721], [12.788, 11.315, 9.202], [9.59, 10.584, 3.518], [1.219, 3.613, 10.3], [5.064, 2.063, 12.063], [1.369, 10.306, 0.144], [13.421, 5.077, 7.234], [11.241, 14.077, 3.907], [7.73, 0.893, 9.286], [6.261, 11.279, 4.458], [9.19, 10.6, 13.223], [6.87, 4.724, 9.963], [14.979, 9.1, 6.041], [4.144, 5.544, 10.326], [4.793, 6.94, 1.24], [3.125, 2.228, 2.466], [5.98, 10.203, 10.261], [9.382, 8.522, 10.027], [11.328, 12.131, 6.948], [4.733, 6.992, 4.019], [7.921, 0.339, 12.102], [9.342, 3.487, 5.819], [12.245, 6.119, 13.577], [2.191, 4.129, 4.252], [1.411, 10.851, 9.01], [13.74, 2.886, 5.052], [15.444, 10.813, 11.289], [2.905, 12.049, 13.425], [7.333, 0.028, 15.286], [15.107, 8.763, 1.657], [4.694, 0.859, 14.541], [1.452, 5.841, 7.152], [14.674, 1.096, 13.138], [13.451, 14.06, 9.928], [13.275, 6.979, 9.49], [1.335, 13.591, 6.912], [5.963, 9.402, 14.356], [12.74, 7.881, 4.977], [1.753, 15.366, 10.057], [10.819, 9.423, 15.146], [13.635, 0.337, 1.219], [14.709, 2.067, 9.298], [9.881, 3.851, 10.321], [14.905, 12.18, 3.344], [13.153, 8.895, 13.693], [0.737, 15.304, 0.022], [6.953, 12.466, 11.542], [5.282, 8.192, 7.46], [9.831, 13.759, 0.332], [3.911, 8.14, 13.024], [12.982, 2.431, 11.454], [8.08, 13.963, 6.218], [3.94, 13.271, 1.934], [11.445, 8.606, 8.014], [2.526, 4.347, 14.22], [13.754, 13.832, 5.208], [8.659, 6.582, 14.308], [11.858, 0.759, 7.41], [11.562, 5.952, 2.472], [10.637, 15.071, 11.64], [7.492, 3.898, 2.298], [6.511, 0.654, 4.362], [12.122, 9.731, 2.896], [10.879, 1.313, 1.895], [10.975, 2.847, 15.169], [5.452, 2.878, 5.711], [4.267, 14.275, 10.688], [0.452, 7.602, 12.422], [5.884, 14.429, 8.213], [13.487, 12.156, 14.0], [7.946, 8.785, 2.026], [4.024, 12.577, 6.476], [14.544, 3.943, 1.015], [8.653, 11.577, 7.707], [1.689, 0.006, 4.878], [14.579, 5.218, 12.149], [3.83, 1.918, 7.744], [2.318, 10.459, 4.631], [9.0, 6.268, 5.849]]}}, "notes_on_the_results": {"why_null": "Values of youngs_modulus_gpa, bulk_modulus_gpa and shear_modulus_gpa that aren't known to be sound are left out."}, "run_times": ["melt and quench on a learned NEP in LAMMPS, and an anneal on PET-MAD-S 1.6, of which only 4 hot melts are used here, 6 runs (97 to 103 atoms): 614 to 855 s each on 4 vCPUs (Intel Xeon).", "r²SCAN+rVV10 dynamics in the DFT code, for one of a quench's four stages, 16 runs (97 to 103 atoms): 176 to 284 s each on one H100.", "r²SCAN+rVV10 relaxation, 4 runs (97 to 103 atoms): 105 to 175 s each on 8 vCPUs (AMD EPYC).", "r²SCAN optical spectrum and HSE06 levels in the DFT code, 4 runs (97 to 103 atoms): 242 to 465 s each on 16 vCPUs (Intel Xeon).", "r²SCAN+rVV10 elastic constants in the DFT code, with the ions' moves proposed by the learned potential PET-MAD-S 1.6, 4 runs (97 to 103 atoms): 174 to 476 s each on 16 vCPUs (AMD EPYC, Intel Xeon).", "r²SCAN response to a field in the DFT code, 3 runs (97 to 103 atoms): 26 to 30 s each on one H100.", "r²SCAN+rVV10 force constants in the DFT code, along moves proposed by the learned potential PET-MAD-S 1.6, 3 runs (97 to 103 atoms): 115 to 298 s each on 16 vCPUs (AMD EPYC, Intel Xeon)."]}